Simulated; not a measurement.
{"formula": "Ba4Ti3O10", "space_group": "Fmm2", "property": "point defect", "of": {"defect": "La on Ba's site", "site": ["Ba", "8c", 0, 0.0677, 0]}, "method": {"name": "HSE06 supercell at one k-point, with the atoms held where r²SCAN left them after a search in PBEsol, and corrected for its size", "program": "VASP 6.6.1, with our DFT code for the band gap and the permittivities, and pydefect 0.10.1 for the correction", "known_error": "Twenty donors' levels were 0.13 eV from measured ones on average, but the eight deeper than 0.1 eV were 0.3 off and the worst 1.2."}, "notes": ["Charges from +1 to −1 were calculated, in a supercell of 85 atoms whose images lie 9.0 Å apart. There, at one mean-value k-point, away from Γ, VASP relaxed eleven defect structures with PBEsol, and then, with r²SCAN, the best at each charge that the defect held. A relaxation stops, often at its first step in the second functional, once it is predicted to gain under 4 meV more in the first or 8 meV in the second, and that gain is counted. One that runs out of steps may have up to 50 meV left. The size correction (after Kumagai and Oba) uses a static permittivity of 29 to 44 by axis. Of two sites it is on the one that is lowest at a charge of +1, by 0.24 eV in PBEsol. Its other charges were started only there, and on another site its levels may differ.", "Only the nearest neighbours are listed, so longer bonds may be left out.", "In such a compound of Ti, HSE06's gap may be too wide as well as too narrow, and the levels' depths err with it.", "The remaining notes are on the crystal's structure and ground state.", "The gap in r²SCAN is typically 20 to 30% too narrow, by our tests."], "caution": "Some of these results are doubtful; see the notes after them.", "structure": {"cell": {"a": 5.701, "b": 29.168, "c": 5.722}, "sites": [["Ba", "8c", 0, 0.0677, 0], ["Ba", "8c", 0, 0.2016, 0.0016], ["Ti", "4a", 0, 0, 0.4855], ["Ti", "8c", 0, 0.1374, 0.4879], ["O", "8c", 0, 0.068, 0.5158], ["O", "8c", 0, 0.2036, 0.5152], ["O", "8d", 0.244, 0, 0.2691], ["O", "16e", 0.2446, 0.1369, 0.2669]], "relaxed_in": "r²SCAN", "starting_structure": "a calculated one from the Materials Project"}, "values": {"host_band_gap_eV": 3.84, "stable_charges": [1, 0], "further_charges_may_be_stable": true, "transition_levels": [{"charges": "+1/0", "above_valence_band_eV": null, "below_conduction_band_eV": null}]}, "ground_state": {"method": "r²SCAN", "program": "our DFT code", "energy_above_hull_meV_per_atom": 3, "magnetic_order": "none"}, "notes_on_the_results": {"notes": ["VASP then ran HSE06 on three of the defect's structures and on the perfect cell, with the atoms held. Those are the states that were stable in r²SCAN or might become so, with any other spin that lay lowest in PBEsol but that neither of the two could hold, and the hybrid hasn't tested any other charge. The valence-band top is the perfect cell's highest level, moved by r²SCAN's step from its k-point to the true top, and the gap of 3.8 eV is HSE06's by our DFT code.", "As the Fermi level rises through the gap, the defect's charge goes from +1 to 0. (+1/0) isn't settled: at a charge of 0, the study in r²SCAN, with self-interaction taken out, traps its electron, and the hybrid binds it less than that study does, and by under 0.6 eV if at all, on a structure from that study. It isn't known whether the defect can turn negative.", "Counting from the valence-band top, the study from r²SCAN's energies, in the same gap, has (+1/0) at 3.44 eV. That study's energy at a charge of 0 isn't plain r²SCAN's, whose self-interaction tends to spread a carrier. The trapped electron's energy is taken from its orbital, as calculated in the same structure without that carrier. Not all of that study's levels are settled.", "At a charge of +1, it has 12 O at 2.53 to 3.02 Å, where Ba had 12 O at 2.77 to 2.95 Å.", "With self-interaction taken out, the study in r²SCAN traps an electron 0.40 eV from the conduction-band bottom, at a charge of 0. Methods can differ by half an eV or more on such a carrier, even on one structure.", "Where La has a partly filled d or f shell, its levels are less sure, since its structures and spins come from semilocal functionals, and a hybrid too can misplace such a shell. At a charge of −1 the extra electrons spread widely from each of the search's usual starting structures that settled in PBEsol, whose conduction band lies too low. So four distorted starting structures were relaxed again at a k-point where that band lies 0.20 eV higher. None gave a settled structure with those electrons localised in the gap. A DX centre isn't ruled out.", "These further numbers aren't settled. A state at a charge of 0 isn't counted, since a carrier is bound less than in r²SCAN with its self-interaction taken out. If it is counted, then by HSE06's own states, at +1 and 0, (+1/0) lies 0.26 eV below the conduction-band bottom.", "No starting structure put a second electron into the first one's distortion, so a state with two may lie lower than any here, which would deepen its level or add one."]}, "run_times": {"this_property": ["Our DFT code, r²SCAN single point (17 atoms, 40 k-points): 17 s on 4 vCPUs (AMD EPYC).", "Our DFT code, HSE06 single point with band energies (17 atoms, 49 k-points, bands at 4 k-points): 2.2 min on 16 vCPUs (AMD EPYC).", "Our DFT code, r²SCAN single point with band energies (17 atoms, 81 k-points, bands at 4 k-points): 24 s on 4 vCPUs (AMD EPYC).", "Our DFT code, r²SCAN DFPT Γ-point phonons, permittivity and Born charges with their ground state (17 atoms, 60 k-points, further k-points of its own for the field's response): 45 s on 16 vCPUs (AMD EPYC).", "pydefect, finite-size charge corrections, 16 runs: 2 to 8 s each on 4 vCPUs (AMD EPYC), summing to 46 s.", "Its runs, timed or not, include those on the perfect crystal, and the semilocal search for the defect's structures."]}}